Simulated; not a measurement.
{"formula": "AlF3", "space_group": "Cmmm", "property": "refractive index and optical absorption", "method": {"name": "r²SCAN by independent particles, moved to HSE06's gap, without excitons, local fields, phonons or spin–orbit coupling", "program": "dft", "known_error": "In our tests on 54 crystals with direct gaps over 1.2 eV, it missed the refractive index measured below the gap by 3% on average, while Abbe numbers were about a quarter too high, and absorption near the edge was often only half the measured."}, "notes": ["The onsets rest on HSE06's gap, which is too narrow in such halides, and leave out excitons, which lower a real edge and so take back part of that error. In our tests on five, that gap lay from 1.5 eV under the measured edge of absorption to 0.3 above it.", "The remaining notes are on the crystal's structure and ground state.", "The gap of a halide in r²SCAN is typically 25 to 35% too narrow, by our tests."], "structure": {"cell": {"a": 5.273, "b": 10.473, "c": 3.597}, "sites": [["Al", "4i", 0, 0.1346, 0], ["F", "4e", 0.25, 0.25, 0], ["F", "4g", 0.2197, 0, 0], ["F", "4j", 0, 0.1383, 0.5]], "relaxed_in": "r²SCAN", "starting_structure": "a calculated one from the Materials Project"}, "values": {"refractive_index_at_long_wavelengths": 1.33, "electronic_permittivity": 1.76, "refractive_index_at_589_nm": 1.33, "refractive_index_at_589_nm_by_polarisation": {"along a": 1.33, "along b": 1.34, "along c": 1.33}, "birefringence_at_long_wavelengths": 0.009, "birefringence_at_589_nm": 0.009, "abbe_number": 150, "onset_of_direct_absorption_at_1_per_μm_eV": 10.57, "onset_above_band_gap_eV": 0.51, "onset_of_direct_absorption_at_10_per_μm_eV": 11.28, "direct_absorption_at_589_nm_per_μm": 0, "efficiency_of_an_ideal_solar_cell_0.5_μm_thick_by_direct_absorption_percent": 0.0}, "measured": ["Measured on AlF3 (triclinic): refractive index 1.38 (at 589 nm).", "Measured on AlF3 (R-3c): refractive index 1.376 (at 589 nm, in the basal plane).", "Measured on AlF3 (D0_14 type, R32): refractive index 1.377 (at 589 nm, along c).", "Measured on AlF3 (R-3c): refractive index 1.38 (average index).", "Measured on AlF3 (R-3c): refractive index 1.3765 (in the basal plane, ordinary index at 589.3 nm).", "Measured on AlF3 (R-3c): refractive index 1.376."], "ground_state": {"method": "r²SCAN", "program": "dft", "energy_above_hull_meV_per_atom": 50, "magnetic_order": "none"}, "notes_on_the_results": {"notes": ["Every transition is moved up by 1.38 eV, which makes the least direct gap 10.36 eV, as in HSE06. The band gap in HSE06 is 10.05 eV, and without phonons nothing is absorbed between the two.", "The transition across r²SCAN's least direct gap, at Γ, is weak: its Kane energy 2|p|²/m is 0.95 eV, as a mean over polarisations (2.8 along a, 0.00 along b and 0.00 along c). The first transition at that point whose mean Kane energy is 1 eV or more lies 0.42 eV higher.", "Some polarisation reaches 1 per μm at 10.39 eV, and at 10.78 eV all of them do, a spread of 0.40 eV. By axis, it is first reached at 10.39 eV along a, 10.76 eV along b and 10.78 eV along c.", "The remaining notes are on the crystal's structure and ground state.", "The crystal's relaxation began in space group P-1 with 8 atoms in the primitive cell, and ended within 0.03 Å of the higher symmetry of space group Cmmm.", "The crystal lies 50 meV per atom above another structure of this formula, a measured one (COD 1000467) in space group R-3c."]}, "run_times": {"this_property": ["HSE06 single point with band energies (8 atoms, 60 k-points, bands at 4 k-points): 8 s on 16 vCPUs (AMD EPYC).", "r²SCAN single point with independent-particle optics, 2 runs (8 atoms, 160 k-points): 7 s (1 k-point for the optics, 21 empty bands) and 2.0 min (29 empty bands, k·p interpolation between the k-points) on 4 vCPUs (AMD EPYC).", "Together these used 10 vCPU-minutes."]}}